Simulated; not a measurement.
{"formula": "YPuO5", "space_group": "C2/c", "property": "refractive index and optical absorption", "method": {"name": "r²SCAN by independent particles, moved to HSE06's gap, without excitons, local fields, phonons or spin–orbit coupling", "program": "dft", "known_error": "We have no test on magnets, and in our tests on 54 other crystals with direct gaps over 1.2 eV, it missed the refractive index measured below the gap by 3% on average."}, "notes": ["In a magnet one shift for all transitions is crude, and those within an ion's own shell, which colour many such crystals, are missing. With Pu, spin–orbit coupling could lower the edge by anything from almost nothing to about 1.2 eV, and no value from this spectrum is corrected for that. If p, d or f levels of Pu form a band edge, spin–orbit coupling mixes them, which can brighten a weak or forbidden transition, though not one that parity forbids, and can shrink the spread between polarisations. r²SCAN misplaces the f levels of Pu, so the transitions from or to them are unreliable.", "Spin–orbit coupling, which is left out, splits a partly filled f shell, and may change the gap and this spectrum markedly.", "The onsets share the error of HSE06's gap. We have no test on such magnets, and in our tests on four magnetic dioxides of actinides HSE06 missed the measured gap by 0.3 eV on average.", "The remaining notes are on the crystal's structure and ground state.", "A partly filled 5f shell has several states in r²SCAN, and a calculation can end in one that is up to 0.1 eV per atom above the lowest, with another gap and another ranking of the magnetic orders.", "r²SCAN puts the filled 5f levels of plutonium too high and the empty ones too low, so the real gap may be much wider than r²SCAN's, as it was by 1.5 to 2 eV in our tests of three dioxides.", "With spin–orbit coupling a gap in r²SCAN is usually too narrow, so it needn't be nearer the real one than the gap without.", "r²SCAN can choose the wrong magnetic order, or give one to a crystal that really has none."], "caution": "The crystal's structure or ground state is in some doubt; see the notes after the results.", "structure": {"cell": {"a": 9.151, "b": 6.448, "c": 8.042, "beta": 116.17}, "sites": [["Y", "4e", 0, 0.4565, 0.25], ["Pu", "4a", 0, 0, 0], ["O", "4e", 0, 0.1093, 0.25], ["O", "8f", 0.0082, 0.3014, 0.9632], ["O", "8f", 0.2269, 0.0132, 0.6172]], "relaxed_in": "r²SCAN", "starting_structure": "a calculated one from the Alexandria database"}, "values": {"refractive_index_at_long_wavelengths": 2.22, "electronic_permittivity": 4.91, "refractive_index_at_589_nm": 2.35, "refractive_index_at_589_nm_by_polarisation": {"along c": 2.23, "perpendicular to the bc plane": 2.34, "along b": 2.47}, "birefringence_at_long_wavelengths": 0.216, "birefringence_at_589_nm": 0.238, "abbe_number": 10, "onset_of_direct_absorption_at_1_per_μm_eV": 3.2, "onset_above_band_gap_eV": 0.19, "onset_of_direct_absorption_at_10_per_μm_eV": 3.33, "direct_absorption_at_589_nm_per_μm": 0, "efficiency_of_an_ideal_solar_cell_0.5_μm_thick_by_direct_absorption_percent": 3.0}, "ground_state": {"method": "r²SCAN", "program": "dft", "energy_above_hull_meV_per_atom": 107, "magnetic_order": "antiferromagnetic"}, "notes_on_the_results": {"notes": ["Every transition is moved up by 1.22 eV, which makes the least direct gap 3.02 eV, as in HSE06. That is also its band gap, to within 0.02 eV.", "The transition across r²SCAN's least direct gap is forbidden or nearly so: its Kane energy 2|p|²/m is under 0.01 eV. The first transition at that point whose mean Kane energy is 1 eV or more lies 2.82 eV higher.", "Some polarisation reaches 1 per μm at 3.16 eV, and at 3.26 eV all of them do, a spread of 0.10 eV. The first polarisation lies at 14° from c and the last nearly perpendicular to the bc plane, 81° apart.", "Up to 10 eV, the mean ε₂, smoothed by 0.1 eV, has peaks of 4.5 at 3.5 eV, 4.4 at 4.3 eV, 5.6 at 6.6 eV and 4.2 at 8.6 eV.", "Sunlight (AM1.5G) offers 1.8 mA/cm² above the band gap of 3.00 eV, of which a film 500 nm thick on a mirror, with no reflection at its front, absorbs 1.2. With only the radiative loss of a perfect absorber with that gap, a film's efficiency would be 3.0%.", "The remaining notes are on the crystal's structure and ground state.", "The ground state's moments on plutonium are the spins alone, without the orbital moments that spin–orbit coupling brings. The real moments on plutonium, and their order, may be quite different, or they may vanish."]}, "run_times": {"this_property": ["HSE06 single point with band energies, 2 runs (28 atoms, 24 k-points, bands at 7 k-points, spin-polarised): 9.5 to 14 min each on 32 vCPUs (Intel Xeon).", "PBEsol+U single point, 2 runs (28 atoms, 8 k-points, spin-polarised): 38 to 44 s each on 4 vCPUs (Intel Xeon).", "PBEsol+U search for the lowest filling of the orbitals (28 atoms, 8 k-points, spin-polarised, light settings): 3.4 min on 4 vCPUs (Intel Xeon).", "r²SCAN single point with independent-particle optics, 2 runs (28 atoms, 120 k-points, spin-polarised): 4.8 min (1 k-point for the optics, 109 empty bands) and 2.7 h (157 empty bands, k·p interpolation between the k-points) on 16 vCPUs (Intel Xeon).", "Together these used 57 vCPU-hours."]}}